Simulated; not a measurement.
{"formula": "Cu3MnS4", "space_group": "P-43m", "property": "effective masses", "method": {"name": "r²SCAN without spin–orbit coupling or phonons, as the bare bands' conductivity masses, averaged over each edge's carriers at 300 K", "program": "The DFT code and BoltzTraP2 26.3.1"}, "notes": ["The distance to the next band is the least at one k-point, among the states within 0.1 eV of the edge.", "The masses are averaged over magnetic domains.", "The moments are held in their order, which a real crystal may have lost at 300 K. Another order, even of nearly the same energy, can halve or double a heavy mass.", "The remaining notes are on the crystal's structure and ground state.", "r²SCAN can choose the wrong magnetic order, or give one to a crystal that really has none."], "caution": "Some of these results are doubtful; see the notes after them.", "values": {"electron_mass_mₑ": 3.2, "electron_density_of_states_mass_mₑ": 8.4, "effective_density_of_conduction_states_at_300_K_per_cm3": 6.1e+20, "distance_to_the_next_conduction_band_of_its_spin_eV": 0.0, "hole_mass_mₑ": 1.0, "hole_density_of_states_mass_mₑ": 1.6, "effective_density_of_valence_states_at_300_K_per_cm3": 4.9e+19, "distance_to_the_next_valence_band_of_its_spin_eV": 0.07}, "structure": {"cell": {"a": 5.402}, "sites": [["Cu", "3c", 0, 0.5, 0.5], ["Mn", "1b", 0.5, 0.5, 0.5], ["S", "4e", 0.2673, 0.2673, 0.2673]], "relaxed_in": "r²SCAN", "starting_structure": "a calculated one, made by putting other elements into a structure from the Materials Project or the Crystallography Open Database and relaxing it with the learned potential PET-OMat"}, "ground_state": {"method": "r²SCAN", "program": "dft", "energy_above_hull_meV_per_atom": 38, "magnetic_order": "antiferromagnetic"}, "notes_on_the_results": {"notes": ["The gap of these bands, 0.32 eV, is well under HSE06's, 0.81, but HSE06 can overstate the gaps of such compounds, so either may be the nearer.", "The real crystal may be a metal, without these band edges.", "The magnetic cell is twice as large as the crystal's primitive cell. That folds the bands, so the next band can be the same one, brought from another wavevector.", "The remaining notes are on the crystal's structure and ground state.", "Another structure of this formula, one built by analogy in space group I-42m, lies 23 meV per atom below the crystal.", "Without a U, the gap in r²SCAN of a compound with moments on an open d shell can be several times too narrow."], "on_the_method": {"known_error": "We have no test on magnets or on bands as narrow as its electrons', whose masses depend strongly on the functional, and whose real carriers often hop as small polarons."}}, "run_times": {"this_property": ["r²SCAN single point with band energies, 7 runs (16 atoms, 432 k-points, spin-polarised): from 31 s (bands at 1 k-point) to 1.9 min (bands at 320 k-points) on 16 vCPUs (AMD EPYC), summing to 7.5 min.", "BoltzTraP2, band interpolation and Boltzmann transport (16 atoms, 16 bands, 409 irreducible k-points): 20 s on 4 vCPUs (AMD EPYC).", "Together these used 2.0 vCPU-hours."]}}